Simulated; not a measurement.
{"formula": "Sr3Tl5", "space_group": "Cmcm", "property": "relaxed structure and formation energy", "method": {"name": "r²SCAN", "program": "our DFT code", "known_error": "On alloys and other crystals with few anions or none in our tests, it missed measured formation enthalpies by 0.05 eV per atom and volumes by 1.5% on average. Its competing phases and elements may have used one too. Put on one zero, their energies agreed within 0.13 meV per atom in nine of ten, but about one magnetic run in fifty ended in another state."}, "notes": ["The values with spin–orbit coupling rest on a further run, with no atom moved. All the others leave it out. In our tests on six compounds, our DFT code and VASP differed by 0.01 eV per atom on average in the coupling's effect on the formation energy.", "The hull is built from a list of measured and predicted phases of these elements, in the same method. Most of those were relaxed by a learned potential and then loosely by DFT, which in a few left the potential's cell as it was.", "Without spin–orbit coupling, which lowers free atoms of Tl, Pb, Bi and Po, the cohesive energy is too high.", "The states at the Fermi level are averaged over about 0.1 eV.", "A label such as Sr1 counts that element's sites, in the structure's order.", "The formation energy is relative to fcc Sr (ferromagnetic in r²SCAN, unlike the real metal; the moments lower it by about 8 meV per atom) and hcp Tl.", "Our list of phases has no other structure of this formula, so none was compared."], "structure": {"cell": {"a": 10.666, "b": 8.729, "c": 11.117}, "sites": [["Sr", "4c", 0, 0.1108, 0.25], ["Sr", "8e", 0.2917, 0, 0], ["Tl", "4c", 0, 0.497, 0.25], ["Tl", "8f", 0, 0.1949, 0.5456], ["Tl", "8g", 0.2029, 0.7718, 0.25]], "relaxed_in": "r²SCAN", "before_relaxation": {"source": "a calculated one from the Materials Project", "space_group": "Cmcm", "cell": {"a": 10.771, "b": 8.592, "c": 11.586}, "sites": [["Sr", "4c", 0, 0.1086, 0.25], ["Sr", "8e", 0.2932, 0, 0], ["Tl", "4c", 0, 0.4863, 0.25], ["Tl", "8f", 0, 0.193, 0.5421], ["Tl", "8g", 0.1981, 0.7806, 0.25]]}}, "values": {"formation_energy_eV_per_atom": -0.442, "energy_above_hull_meV_per_atom": 22, "cohesive_energy_eV_per_atom": 2.42, "band_gap_eV": 0.0, "states_at_fermi_level_per_eV_per_atom": 0.5, "unenhanced_sommerfeld_coefficient_mJ_per_K2_per_mol_of_atoms": 1.17, "density_g_per_cm3": 8.25, "volume_Å3_per_atom": 32.34, "magnetic_order": "none", "formation_energy_with_spin_orbit_eV_per_atom": -0.505, "band_gap_with_spin_orbit_eV": 0.0, "states_at_fermi_level_with_spin_orbit_per_eV_per_atom": 0.5, "dimensions_of_bonding": 3, "is_polar": false, "nearest_neighbours_Å": {"Tl–Tl": 3.15, "Sr–Tl": 3.37}, "neighbours": {"Sr1": "9 Tl at 3.37 to 3.67 Å", "Sr2": "10 Tl at 3.50 to 3.65 Å", "Tl1": "6 Tl (2 at 3.23, 2 at 3.52 and 2 at 3.73 Å) and 5 Sr (1 at 3.37 and 4 at 3.56 Å)", "Tl2": "4 Tl (2 at 3.15, 1 at 3.52 and 1 at 3.55 Å) and 6 Sr (1 at 3.37, 3 at 3.50 and 2 at 3.58 Å)", "Tl3": "4 Tl (2 at 3.15, 1 at 3.23 and 1 at 3.73 Å) and 6 Sr at 3.47 to 3.67 Å"}, "lowest_mixture_of_other_formulas": [{"formula": "SrTl2", "space_group": "P6_3/mmc", "share_of_atoms": 0.75, "formation_energy_eV_per_atom": -0.447, "structure_is_from": "the Materials Project"}, {"formula": "SrTl", "space_group": "Pm-3m", "share_of_atoms": 0.25, "formation_energy_eV_per_atom": -0.518, "structure_is_from": "the Materials Project"}], "energy_above_that_mixture_meV_per_atom": 22}, "notes_on_the_results": {"notes": ["DFT reaches this structure both by itself and after a learned potential has taken the relaxation's first steps. No distortion of lower symmetry was looked for, except any that an order of spins or orbitals brings, so the crystal may be unstable against one.", "No moments survive from a start with parallel spins."]}, "run_times": {"relaxation_and_ground_state": ["Our DFT code, r²SCAN single point, 3 runs (16 atoms): from 21 s (72 k-points, light settings) to 38 s (18 k-points, spin-polarised) on 4 vCPUs (AMD EPYC), summing to 87 s.", "Our DFT code, r²SCAN single point, 2 runs (16 atoms): 14 s (192 k-points) and 15 s (72 k-points, spin-polarised, light settings) on 16 vCPUs (AMD EPYC).", "Our DFT code, r²SCAN relaxation, 2 runs (16 atoms): 10 s (32 k-points, 5 steps) and 17 s (96 k-points, 6 steps) on 16 vCPUs (AMD EPYC).", "Our DFT code, r²SCAN single point with band energies (16 atoms, 96 k-points, bands at 98 k-points): 28 s on 16 vCPUs (AMD EPYC).", "Our DFT code, r²SCAN single point with density of states (16 atoms, 63 k-points, 504-point k-mesh for the density of states): 18 s on 16 vCPUs (AMD EPYC).", "Our DFT code, r²SCAN+SOC single point with density of states (16 atoms, 63 k-points, 504-point k-mesh for the density of states): 74 s on 16 vCPUs (AMD EPYC).", "Together these used 53 vCPU-minutes."]}}